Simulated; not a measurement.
{"formula": "LiAg3Ru2O6", "space_group": "C2/m", "property": "Mössbauer parameters", "of": {"nucleus": "99Ru"}, "method": {"name": "r²SCAN", "program": "dft", "known_error": "In our tests its isomer shifts missed 11 measured ones by 0.06 mm/s on average, of a range of 1.9."}, "notes": ["The parameters are for atoms at rest. Velocities are for the γ ray of 89.4 keV. The coupling is eQVzz, for the excited level's tabulated quadrupole moment Q of +231 mb (Stone, IAEA, INDC(NDS)-0833, 2021).", "The hyperfine field rests on the calculated magnetic order, leaves out its orbital and dipolar parts, which can be as large, and isn't given as a value. In our tests on two oxides, with parallel spins, it was 0.9 and 2.9 times the measured one.", "The isomer shift is against Ru metal, from the density at the nucleus by a straight line that is fitted to the measured shifts of 11 sites. Four of those are complex ions, which we calculated in salts of our own choice. We haven't compared this nucleus's calculated couplings with measured ones.", "The gradients are those of the magnetic state, whose order, uneven filling of the orbitals or slight distortion can give a site a gradient or an asymmetry that the structure's symmetry forbids.", "The gradient at Ru depends on how its open d shell is filled, which spin–orbit coupling, left out here, can change. In our tests on four salts of Fe with nearly degenerate d orbitals, the splittings were mostly 1.6 to 3 times too large.", "The remaining notes are on the crystal's structure and ground state.", "Without a U, r²SCAN can turn an insulating oxide or halide with moments into a metal.", "r²SCAN can give a metal moments that are too large, or that the real one lacks, and can choose the wrong order."], "caution": "The crystal's structure or ground state is in some doubt; see the notes after the results.", "values": {"sites": {"Ru": {"isomer_shift_mm_per_s": -0.26, "quadrupole_coupling_mm_per_s": -1.03, "Vzz_1e21_V_per_m2": -13.3, "asymmetry": 0.03, "Vzz_axis": "at 57° to its shortest bond (to O)", "contact_hyperfine_field_T": null}}}, "structure": {"cell": {"a": 5.174, "b": 8.957, "c": 6.569, "beta": 105.13}, "sites": [["Li", "2a", 0, 0, 0], ["Ag", "2d", 0, 0.5, 0.5], ["Ag", "4h", 0, 0.1682, 0.5], ["Ru", "4g", 0, 0.3331, 0], ["O", "4i", 0.4059, 0, 0.1684], ["O", "8j", 0.1187, 0.1742, 0.8318]], "relaxed_in": "r²SCAN", "starting_structure": "a measured one from the Crystallography Open Database"}, "ground_state": {"method": "r²SCAN", "program": "dft", "energy_above_hull_meV_per_atom": 0, "magnetic_order": "ferromagnetic", "kind_of_order_is_decided_in_this_method": false}, "notes_on_the_results": {"notes": ["At Ru the calculation gives a contact hyperfine field of −29.8 T, counted as positive along the crystal's net spin moment.", "By Löwdin's projections, Ru's d orbitals hold 6.20 electrons, and dxy + dx²−y² − (dxz + dyz)/2 − dz² is −0.44, with z along the axis of Vzz. These counts move charge from anions to cations, so they compare only between sites with like neighbours, and to about 0.03 electron. A positive imbalance makes Vzz more positive, but uneven p orbitals, which aren't counted, often outweigh it.", "The remaining notes are on the crystal's structure and ground state.", "The magnetic order is undecided, since the lowest states are too close to rank with confidence.", "The ground state leaves out spin–orbit coupling, which is strong on Ru, and can change or remove the moments, and with them the order and any gap."]}, "run_times": {"this_property": ["r²SCAN single point with electric field gradients, 2 runs (12 atoms, spin-polarised): 32 s (700 k-points) and 66 s (1,296 k-points) on 16 vCPUs (AMD EPYC).", "r²SCAN single point (12 atoms, 720 k-points, spin-polarised): 56 s on 16 vCPUs (AMD EPYC).", "Together these used 41 vCPU-minutes."]}}